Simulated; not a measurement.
{"material": "amorphous Y₃₉Hf₃₈La₂₃ oxynitride with 45% N", "nominal_atomic_percent": {"Hf": 15.97, "La": 9.67, "N": 26.09, "O": 31.89, "Y": 16.39}, "how_its_cells_were_made": "The learned potential PET-MAD-S 1.6 cooled 6 melts of about 100 atoms (starting temperature 4400 to 4500 K) at 98 to 290 K/ps, with its pressure corrected to DFT's, to 45% of their starting temperature, and then to 300 K in a few ps. VASP, in r²SCAN+rVV10 without spin, then relaxed each glass's atoms and volume at 0 K. Springs kept the hot anions from pairing. So fast a quench leaves more disorder than a real glass has, and the composition may really crystallise or unmix.", "cell": "Number 2 of 6. One cell's values scatter about the glass's.", "atoms_in_the_cell": {"Hf": 16, "La": 9, "N": 26, "O": 32, "Y": 17}, "structure": {"method": "A learned potential's quench, last relaxed in r²SCAN+rVV10 by our DFT code.", "cubic_cell_side_angstrom": 11.572, "positions_angstrom": {"Hf": [[5.08, 2.94, 2.93], [7.86, 1.96, 8.28], [8.39, 4.2, 5.2], [11.35, 11.07, 0.21], [11.03, 0.46, 8.45], [5.95, 7.14, 6.88], [1.87, 2.89, 7.66], [4.8, 3.36, 8.18], [9.58, 7.4, 7.59], [6.55, 3.62, 0.23], [5.37, 1.38, 5.53], [8.75, 10.54, 9.57], [8.87, 10.06, 2.35], [11.37, 9.35, 5.22], [2.63, 0.21, 10.14], [3.62, 2.87, 11.13]], "La": [[5.25, 9.4, 4.28], [0.92, 8.93, 8.59], [5.82, 11.46, 0.51], [5.11, 10.16, 8.31], [2.67, 6.29, 6.85], [8.36, 10.65, 5.95], [7.57, 5.15, 9.15], [4.11, 6.25, 9.87], [11.45, 5.62, 4.58]], "N": [[6.58, 3.08, 4.34], [0.01, 10.88, 6.76], [2.39, 1.24, 0.37], [5.2, 4.09, 10.33], [2.37, 4.33, 0.16], [9.9, 10.82, 3.96], [7.5, 8.57, 2.85], [9.99, 0.24, 10.41], [1.12, 4.41, 6.37], [7.79, 2.82, 10.13], [3.35, 1.91, 9.25], [10.0, 8.99, 9.1], [4.01, 1.5, 3.85], [3.84, 4.39, 3.5], [5.27, 2.22, 0.9], [9.73, 5.76, 6.25], [10.35, 6.03, 9.21], [6.05, 1.74, 7.52], [0.05, 2.38, 8.51], [8.93, 0.23, 7.97], [4.44, 7.25, 5.44], [5.57, 5.28, 7.84], [9.6, 8.67, 5.99], [10.13, 9.47, 0.78], [9.21, 5.28, 3.58], [9.55, 2.51, 4.8]], "O": [[10.95, 1.09, 1.27], [5.15, 7.8, 11.31], [6.49, 9.14, 6.37], [8.0, 6.08, 11.53], [7.08, 6.13, 5.36], [1.99, 7.27, 0.78], [1.45, 10.06, 1.12], [2.77, 10.53, 8.27], [4.37, 10.36, 2.15], [4.51, 7.32, 2.43], [6.78, 0.2, 4.58], [7.87, 0.04, 1.66], [8.48, 3.62, 7.38], [4.57, 7.93, 8.24], [6.83, 10.58, 10.08], [1.52, 1.59, 6.08], [1.08, 4.57, 2.87], [2.93, 4.48, 8.49], [10.89, 3.85, 0.21], [0.93, 8.01, 6.38], [11.1, 7.88, 3.71], [3.81, 2.86, 6.44], [1.85, 6.95, 9.34], [1.52, 10.45, 4.28], [6.1, 4.96, 1.76], [4.51, 11.12, 6.03], [7.7, 7.29, 8.19], [0.76, 11.03, 9.89], [1.16, 1.73, 3.3], [10.87, 6.61, 0.62], [8.28, 3.04, 1.42], [4.02, 10.48, 10.75]], "Y": [[0.89, 2.82, 1.38], [2.81, 5.59, 1.93], [3.53, 8.85, 0.79], [2.32, 11.21, 6.2], [9.42, 5.0, 1.45], [6.43, 7.12, 1.27], [9.54, 2.16, 11.41], [2.38, 3.09, 4.57], [8.71, 7.32, 4.42], [0.65, 5.58, 10.73], [0.26, 8.26, 1.73], [2.54, 0.11, 2.56], [10.63, 4.33, 7.68], [5.37, 5.84, 4.01], [9.54, 7.56, 10.8], [11.23, 1.02, 4.75], [8.13, 1.63, 3.33]]}}, "density": {"method": "The volume that VASP's r²SCAN+rVV10 gave after the learned potential's quench.", "known_error": "It was 4% from the measured density (root mean square) in 45 oxide glasses and dense films.", "g_per_cm3": 6.96}, "thermal_conductivity": {"method": "Calculated by the harmonic theory of Allen and Feldman, in r²SCAN+rVV10 without spin, by our plane-wave PAW DFT code. That relaxed the cell's atoms again at its volume, to 0.003 eV/Å, and found its force constants by perturbation theory, at 500 eV and Γ. They were interpolated to 4×4×4 wavevectors, with the long-ranged forces of the Born charges. A mode's diffusivity sums its couplings to the others by the heat flux, and we gave that sum's delta function a Gaussian's standard deviation of 0.95 meV, which is four spacings of the lower half of the modes. The modes have Bose–Einstein statistics, and the structure is frozen at every temperature. Anharmonicity, the long free paths of sound waves, any electrons' heat and a film's interfaces are left out.", "known_error": "It usually reads low, and it failed its check on films. For about 55 bulk oxide glasses at room temperature, it gave a median 0.8 of the measured value, and 0.65 to 1.1 for eight in ten. About a quarter of those were measured as diffusivities, which we multiplied by our own heat capacities. For 19 oxide and nitride films the median was 0.8 too, but that range was 0.5 to 1.6, and it predicted the changes between one laboratory's films no better than assuming none. In–Zn and In–Ga–Zn oxides read 0.45 to 0.75, and no oxide of Hf or Zr could be checked. Other temperatures are nearly unchecked, and the cold values can be much lower still, as Si₃N₄'s was at 100 K.", "at_300_k_w_per_m_k": 0.753, "along_x_y_and_z_at_300_k_w_per_m_k": [0.782, 0.782, 0.695], "by_temperature_w_per_m_k": {"100 K": 0.427, "150 K": 0.558, "200 K": 0.649, "250 K": 0.71, "300 K": 0.753, "400 K": 0.804, "500 K": 0.831, "600 K": 0.847}}, "dielectric_response": {"method": "Perturbation theory in r²SCAN+rVV10 by our DFT code, on a shifted 2×2×2 mesh, with the ions' part from the harmonic modes at Γ. One soft mode can dominate that part in a cell.", "known_error": "These weren't themselves checked against measurements. In 356 oxide cells both constants were a median 2% above those of a method in VASP, whose static constant erred by about 25% against measured oxides. That one was 1.6 to 1.8 times too high for five of nine films with much La or Zr, and only 0.4 to 0.6 of the four highest measured constants, those of Nb₂O₅, SrTa₂O₆, LaLuO₃ and a bismuth borate.", "electronic_dielectric_constant": 5.34, "static_dielectric_constant": 23.0, "mean_born_charges_e": {"Hf": 4.31, "La": 4.18, "N": -3.21, "O": -2.67, "Y": 3.67}}, "notes_on_the_results": {"remarks": ["2 of the 6 melts showed Bragg peaks at first, and ended amorphous only when cooled again, faster."]}, "run_times": ["r²SCAN+rVV10 relaxation, perturbation theory with a field and Allen–Feldman sums in our DFT code (100 atoms): 940 s on 16 vCPUs (AMD EPYC)."]}